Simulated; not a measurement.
{"formula": "Ta3Nb13", "space_group": "Amm2", "property": "electric field gradients and quadrupole couplings", "method": {"name": "r²SCAN", "program": "dft", "known_error": "In our tests on 74 crystals, 83 quadrupole couplings of various elements lay typically 10% from the measured ones, and within 25% four times in five, though small ones can be far off."}, "notes": ["Spin–orbit coupling is left out, which can move the gradients at and beside Ta. In our tests it moved some heavy elements' by next to nothing, and Bi's in Bi₂Se₃ by over half."], "caution": "Some of these results are doubtful; see the notes after them.", "values": {"sites": null}, "structure": {"cell": {"a": 6.597, "b": 9.349, "c": 9.351}, "sites": [["Ta", "2a", 0, 0, 0], ["Ta", "4c", 0.2501, 0, 0.2506], ["Nb", "2a", 0, 0, 0.5009], ["Nb", "2b", 0.5, 0, -0.0001], ["Nb", "2b", 0.5, 0, 0.501], ["Nb", "4c", 0.2503, 0, 0.7501], ["Nb", "4d", 0, 0.2495, 0.7504], ["Nb", "4e", 0.5, 0.2495, 0.7504], ["Nb", "8f", 0.2503, 0.2498, 0.5004]], "relaxed_in": "r²SCAN", "starting_structure": "a calculated one from the Alexandria database"}, "ground_state": {"method": "r²SCAN", "program": "dft", "energy_above_hull_meV_per_atom": 0, "magnetic_order": "none"}, "notes_on_the_results": {"notes": ["The gradients are for atoms at rest. Vzz is the tensor's principal value of largest size, in 10²¹ V/m², and η its asymmetry. C_Q is the size of eQVzz/h, for ⁹³Nb, which has spin 9/2 and Q = −320 mb (Stone, IAEA, INDC(NDS)-0833, 2021). A site's number counts its element's sites in the structure's order. None is given as a value, since a gradient at Nb didn't settle.", "The gradient at Nb1 didn't settle, since its Vzz of about −0.65 changes by 0.36 on a coarser mesh of k-points.", "The gradient at Nb2 didn't settle, since its Vzz of about +0.88 changes by 0.27 on a coarser mesh of k-points.", "At Nb3, Vzz = +0.56 along b and η = 0.50, so ⁹³Nb has C_Q = 4.35 MHz and its highest NQR line at 0.711 MHz. A coarser mesh of k-points changes it by 24%.", "The gradient at Nb4 didn't settle, since its Vzz of about −0.62 changes by 0.25 on a coarser mesh of k-points.", "The gradient at Nb5 didn't settle, since its Vzz of about −0.78 changes by 0.21 on a coarser mesh of k-points.", "At Nb6, Vzz = +0.81 at 40° to its shortest bond (to Nb) and η = 0.04, so ⁹³Nb has C_Q = 6.28 MHz and its highest NQR line at 1.05 MHz. A coarser mesh of k-points changes it by 21%.", "At Nb7, Vzz = +1.03 at 41° to its shortest bond (to Nb) and η = 0.97, so ⁹³Nb has C_Q = 7.99 MHz and its highest NQR line at 1.22 MHz. A coarser mesh of k-points changes it by 12%.", "By Löwdin's projections, Nb3's d orbitals hold 4.38 electrons, and dxy + dx²−y² − (dxz + dyz)/2 − dz² is +0.02, with z along the axis of Vzz; Nb6's d orbitals hold 4.37 electrons, and dxy + dx²−y² − (dxz + dyz)/2 − dz² is +0.01, with z along the axis of Vzz; Nb7's d orbitals hold 4.35 electrons, and dxy + dx²−y² − (dxz + dyz)/2 − dz² is −0.01, with z along the axis of Vzz. These counts move charge from anions to cations, so they compare only between sites with like neighbours, and to about 0.03 electron. A positive imbalance makes Vzz more positive, but uneven p orbitals, which aren't counted, often outweigh it.", "Vzz at other sites: Ta1 +1.42, Ta2 −1.88.", "At another element's site that isn't called unsure, a coarser mesh of k-points may change the gradient by up to a quarter, or by 0.04 × 10²¹ V/m² where it is small."]}, "run_times": {"this_property": ["r²SCAN single point with electric field gradients, 2 runs (16 atoms): 30 s (320 k-points) and 42 s (640 k-points) on 16 vCPUs (AMD EPYC).", "r²SCAN single point (16 atoms, 320 k-points): 34 s on 16 vCPUs (AMD EPYC).", "Together these used 28 vCPU-minutes."]}}